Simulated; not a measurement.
{"formula": "NiSb2Se4", "space_group": "C2/m", "property": "electric field gradients and quadrupole couplings", "method": {"name": "r²SCAN+rVV10", "program": "our DFT code", "known_error": "In our tests on 74 crystals, none a known magnet or with a U, 83 quadrupole couplings lay typically 10% from the measured ones, but small ones can be far off, and in four salts with nearly degenerate d orbitals Fe's Mössbauer splittings were mostly 1.6 to 3 times too large."}, "notes": ["The gradients are for atoms at rest. Vzz is the tensor's principal value of largest size. A coupling is the size of eQVzz/h, for the isotope's tabulated quadrupole moment Q (Stone, IAEA, INDC(NDS)-0833, 2021). A site's number counts its element's sites in the structure's order.", "Spin–orbit coupling is left out, which can move the gradients at and beside Sb. In our tests it moved some heavy elements' by next to nothing, and Bi's in Bi₂Se₃ by over half.", "The gradients are those of the magnetic state, whose order, uneven filling of the orbitals or slight distortion can give a site a gradient or an asymmetry that the structure's symmetry forbids. Where it makes a site's atoms differ, the largest is given. An NQR line leaves out the hyperfine field of that order, which would split it.", "The remaining notes are on the crystal's structure and ground state.", "Without a U, the gap in r²SCAN+rVV10 of a compound with moments on an open d shell can be several times too narrow.", "r²SCAN+rVV10 can choose the wrong magnetic order, or give one to a crystal that really has none."], "caution": "Some of these results are doubtful; see the notes after them.", "structure": {"cell": {"a": 12.533, "b": 3.896, "c": 15.464, "beta": 113.26}, "sites": [["Ni", "2a", 0, 0, 0], ["Ni", "2d", 0, 0.5, 0.5], ["Sb", "4i", 0.1486, 0, 0.3737], ["Sb", "4i", 0.2229, 0, 0.8664], ["Se", "4i", 0.1456, 0, 0.5433], ["Se", "4i", 0.1447, 0, 0.1638], ["Se", "4i", 0.3869, 0, 0.0368], ["Se", "4i", 0.486, 0, 0.3302]], "relaxed_in": "r²SCAN+rVV10", "starting_structure": "a guess, made by putting other elements into another crystal's structure, and relaxing or resizing it with learned potentials"}, "values": {"sites": {"Ni1": {"Vzz_1e21_V_per_m2": -5.04, "asymmetry": 0.03, "isotope": "61Ni", "quadrupole_coupling_size_MHz": 19.7, "highest_NQR_line_MHz": 9.87}, "Ni2": {"Vzz_1e21_V_per_m2": -0.98, "asymmetry": 0.32, "isotope": "61Ni", "quadrupole_coupling_size_MHz": 3.85, "highest_NQR_line_MHz": 1.96}, "Sb1": {"Vzz_1e21_V_per_m2": -13.3, "asymmetry": 0.17, "Vzz_axis": "at 38° to its shortest bond (to Se)", "isotope": "121Sb", "quadrupole_coupling_size_MHz": 174, "highest_NQR_line_MHz": 52.0}, "Sb2": {"Vzz_1e21_V_per_m2": -18.9, "asymmetry": 0.13, "Vzz_axis": "at 28° to its shortest bond (to Se)", "isotope": "121Sb", "quadrupole_coupling_size_MHz": 248, "highest_NQR_line_MHz": 74.1}, "Se1": {"Vzz_1e21_V_per_m2": 10.4, "asymmetry": 0.4}, "Se2": {"Vzz_1e21_V_per_m2": -15.1, "asymmetry": 0.07}, "Se3": {"Vzz_1e21_V_per_m2": 15.5, "asymmetry": 0.25}, "Se4": {"Vzz_1e21_V_per_m2": -17.5, "asymmetry": 0.18}}}, "ground_state": {"method": "r²SCAN+rVV10", "program": "our DFT code", "energy_above_hull_meV_per_atom": 18, "magnetic_order": "antiferromagnetic"}, "notes_on_the_results": {"notes": ["By Löwdin's projections, Sb1's p orbital along the axis of Vzz holds 0.90 electrons, and the two across it 0.80 each on average; Sb2's p orbital along the axis of Vzz holds 0.94 electrons, and the two across it 0.79 each on average. These counts move charge from anions to cations, so they compare only between sites with like neighbours, and to about 0.03 electron. In our tests an imbalance of under 0.2 electron followed the gradient poorly.", "The gradient at Ni1 and Ni2 is less sure than the known error says. In our repeats of gradients over 0.3 × 10²¹ V/m² that passed our other checks, our DFT code's and VASP's sizes differed by over a quarter at 17 of 48 sites of Ni and 12 of 44 of Ir, against 4% of all others."]}, "run_times": {"this_property": ["Our DFT code, r²SCAN+rVV10 single point with electric field gradients (28 atoms, 60 k-points, spin-polarised): 2.5 min on 16 vCPUs (AMD EPYC).", "Our DFT code, r²SCAN+rVV10 single point (28 atoms, 60 k-points, spin-polarised): 2.6 min on 16 vCPUs (AMD EPYC).", "Together these used 83 vCPU-minutes."]}}